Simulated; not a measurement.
{"formula": "BaAlSi", "space_group": "Pnma", "property": "Bader charges", "method": {"name": "r²SCAN, with Bader's analysis of the density", "program": "our DFT code", "known_error": "In our tests on over 100 crystals, our DFT code's and VASP's mean charges of an element differed by 0.01 e in the median, and by about 0.3 e at most, in perchlorates, where our DFT code's match a calculation with all the electrons."}, "notes": ["A Bader charge is not an oxidation state: in a salt it's usually smaller, and in an alloy it also counts how the atoms share the space.", "Our own script averages the atoms' charges, and gives any maximum of the density on a bond between two like atoms of a non-metal or metalloid to those atoms.", "Electrons between the atoms, as in an electride, count as an atom's unless the density has a maximum there."], "values": {"mean_charges_e": {"Ba": 1.2, "Al": 1.07, "Si": -2.27}, "mean_basin_volumes_Å3": {"Ba": 29.0, "Al": 16.6, "Si": 37.4}}, "structure": {"cell": {"a": 7.643, "b": 4.242, "c": 10.236}, "sites": [["Ba", "4c", 0.0112, 0.25, 0.1932], ["Al", "4c", 0.122, 0.25, 0.545], ["Si", "4c", 0.2914, 0.25, 0.9311]], "relaxed_in": "r²SCAN", "starting_structure": "a calculated one from the Alexandria database"}, "ground_state": {"method": "r²SCAN", "program": "our DFT code", "energy_above_hull_meV_per_atom": 33, "magnetic_order": "none"}, "notes_on_the_results": {"notes": ["The remaining notes are on the crystal's structure and ground state.", "The crystal lies 33 meV per atom above another structure of this formula, one built by analogy with a form of CaAlSi, in space group P-6m2."]}, "run_times": {"this_property": ["Our DFT code, r²SCAN single point with Bader charges (12 atoms, 270 k-points): 14 s on 16 vCPUs (Intel Xeon)."]}}